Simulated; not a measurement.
{"formula": "Na2Cr2SbS6", "space_group": "C2/m", "property": "magnetocrystalline anisotropy and orbital moments", "method": {"name": "r²SCAN with spin–orbit coupling, in the projected form, by second variation", "program": "dft", "known_error": "On insulators with first-row d³ or high-spin d⁵ ions in our tests, it missed the measured anisotropy by up to 0.35 meV per magnetic atom. On eight of those in the DFT code, second variation missed by up to 0.13 meV, which was half of that crystal's measured value, and gave the wrong sign for one with a tiny anisotropy. r²SCAN has no unique form for spins that can tilt. On 60 random magnets with small cells, in the DFT code but with older PAW data and coarser k-meshes, the spin–orbit part in its multicollinear form, which we trust less, differed from the projected form's by a median of 21%, and had the other sign for 6. In the projected form, second variation came within 10% of self-consistent runs for 56 of the 58 of those that had both."}, "notes": ["These values belong to the calculated collinear order, which may well not be the real one, and another order would have others.", "The anisotropy is for 0 K, and includes the dipolar energy. We haven't tested the orbital moments against measurements.", "An element's sites are numbered as they come in the structure.", "The remaining notes are on the crystal's structure and ground state.", "r²SCAN can choose the wrong magnetic order, or give one to a crystal that really has none."], "caution": "Some of these results are doubtful; see the notes after them.", "values": {"anisotropy_constant_MJ_per_m3": 0.0066, "anisotropy_energy_meV_per_magnetic_atom": 0.0047, "easy_axis": "[1 0 −0.01]", "hard_axis": "[103]", "direction_is_clear_of_the_known_error": false, "spin_magnetisation_T": 0.26, "orbital_moments_μB": {"spins along [1 0 −0.01]": {"Cr": -0.018}, "spins along b": {"Cr": -0.018}}}, "structure": {"cell": {"a": 6.246, "b": 10.944, "c": 6.932, "beta": 106.94}, "sites": [["Na", "4g", 0, 0.1617, 0], ["Cr", "4h", 0, 0.3327, 0.5], ["Sb", "2c", 0, 0, 0.5], ["S", "4i", 0.2893, 0, 0.2963], ["S", "8j", 0.2405, 0.1783, 0.7011]], "relaxed_in": "r²SCAN", "starting_structure": "a calculated one from the Alexandria database"}, "ground_state": {"method": "r²SCAN", "program": "dft", "energy_above_hull_meV_per_atom": 1, "magnetic_order": "ferromagnetic", "kind_of_order_is_decided_in_this_method": false}, "notes_on_the_results": {"notes": ["Spin–orbit coupling is added to the collinear state by second variation. In r²SCAN the spin moments within atomic spheres are Cr 2.68, Sb −0.09, S1 −0.12, S2 −0.11 μB. Without spin–orbit coupling, and on a rough k-mesh, the gap is about 0.4 eV.", "The easiest direction comes out as [1 0 −0.01]. Spins along b cost 0.0047 meV per magnetic atom more, and along [103], the hardest, 0.0844. The barrier between the first two is K = 0.0066 MJ/m³, to within about 0.0003 from the k-points and their smearing. K is less than semilocal functionals usually miss by in an insulator, so which direction is easier isn't settled.", "In meV per magnetic atom, the energy along b less that along [1 0 −0.01] is made of +0.0037 from spin–orbit coupling in second variation and +0.0009 from the dipolar fields between the atoms (without a sample's shape). Half the change in each element's spin–orbit energy is Na +0.0001, Cr +0.0018, Sb +0.0016, S +0.0004. That splits what two elements cause together equally between them, and would add up to the first part if second order were exact.", "Orbital moments are means over a site's atoms, projected on orthogonalised (Löwdin) atomic orbitals, in second variation, and positive where parallel to the atom's spin.", "The anisotropy field 2|K|/M would be 0.064 T and the hardness 0.35, but no field, magnetic hardness or energy product is given as a value, since K's sign isn't settled.", "The dipolar part is summed over the spin density of the run without spin–orbit coupling. It leaves out each atom's field on itself, taking an atom to be all the points that lie nearest to it.", "In its projected form, r²SCAN sees the spin density only along the direction that is being tested, so a tilt of the spins away from that direction has no exchange field.", "The finest k-mesh has 640 points, with a smearing of 0.05 eV. The directions are compared by their free energies at that smearing. The PAW data and the cutoff, of 528 eV, are the defaults of the DFT code.", "The remaining notes are on the crystal's structure and ground state.", "The magnetic order is undecided, since the lowest states are too close to rank with confidence.", "Without a U, the gap in r²SCAN of a compound with moments on an open d shell can be several times too narrow."]}, "run_times": {"this_property": ["r²SCAN single point (11 atoms, 80 k-points, spin-polarised): 13 s on 4 vCPUs (Intel Xeon).", "NumPy and SciPy, dipolar sum over the spin density: 6 s on 4 vCPUs (Intel Xeon).", "r²SCAN single point with force-theorem magnetic anisotropy, continued from the converged state (11 atoms, 80 k-points, 640-point k-mesh for the non-self-consistent bands, spin-polarised): 1.9 min on 4 vCPUs (Intel Xeon).", "Together these used 9.1 vCPU-minutes."]}}